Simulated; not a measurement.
{"formula": "Ca2NiCu2", "space_group": "Immm", "property": "plasma frequency and Fermi velocity", "method": {"name": "r²SCAN", "program": "The DFT code and BoltzTraP2 26.3.1", "known_error": "In our tests on 28 metals, its plasma frequencies missed the measured ones by 13% in the median and were mostly too high, most of all in the magnets Fe and FeSn, at 1.7 and 2.6 times the measured."}, "notes": ["BoltzTraP2 interpolated the bands from 941 irreducible k-points. The sums over the Fermi surface are at 300 K, without spin–orbit coupling. The plasma frequency is Drude's, unscreened. All electrons are taken to have one mean free path λ, which isn't calculated. Correlations that make electrons heavier are left out."], "values": {"plasma_frequency_eV": 4.73, "rms_fermi_velocity_1e5_m_per_s": 5.82, "resistivity_times_mean_free_path_1e-16_ohm_m2": 13.1, "lowest_plasma_frequency_eV": 3.81, "highest_plasma_frequency_eV": 5.45, "resistivity_times_mean_free_path_along_best_axis_1e-16_ohm_m2": 9.91, "resistivity_times_mean_free_path_along_worst_axis_1e-16_ohm_m2": 19.5}, "structure": {"cell": {"a": 4.293, "b": 4.974, "c": 8.953}, "sites": [["Ca", "4i", 0, 0, 0.3106], ["Ni", "2b", 0, 0.5, 0.5], ["Cu", "4g", 0, 0.2442, 0]], "relaxed_in": "r²SCAN", "starting_structure": "a calculated one from the Alexandria database"}, "ground_state": {"method": "r²SCAN", "program": "dft", "energy_above_hull_meV_per_atom": 28, "magnetic_order": "none"}, "notes_on_the_results": {"notes": ["The plasma frequency is 5.45 eV along a, 4.79 along b and 3.81 along c, with a root mean square of 4.73. On their own k-mesh, these sums have 0.48 states per eV and atom at the Fermi level.", "The resistivity times λ is 9.91 × 10⁻¹⁶ Ω m² along a, 13.1 along b and 19.5 along c, with a harmonic mean of 13.1."]}, "run_times": {"this_property": ["r²SCAN single point with band energies, 4 runs (5 atoms, 576 k-points): from 15 s (bands at 130 k-points) to 30 s (bands at 320 k-points) on 4 vCPUs (AMD EPYC), summing to 93 s.", "r²SCAN single point with band energies (5 atoms, 576 k-points, bands at 941 k-points): 10 s on 16 vCPUs (AMD EPYC).", "BoltzTraP2, band interpolation and Boltzmann transport, 3 runs (5 atoms, 4 bands): from 5 s (369 irreducible k-points) to 7 s (941 irreducible k-points) on 4 vCPUs (Intel Xeon), summing to 19 s.", "Together these used 10 vCPU-minutes."]}}